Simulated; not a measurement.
{"formula": "Ag2ZnGeS4", "space_group": "Pmn2_1", "property": "band gap", "method": {"name": "HSE06, without phonons or spin–orbit coupling, but for the values that name the coupling", "program": "dft", "known_error": "In our tests on 80 compounds of Cu or Ag, HSE06 missed the measured gap by 0.35 eV on average, and was usually too narrow."}, "caution": "The crystal's structure or ground state is in some doubt; see the notes after the results.", "structure": {"cell": {"a": 7.453, "b": 7.087, "c": 6.503}, "sites": [["Ag", "4b", 0.2415, 0.1664, 0], ["Zn", "2a", 0, 0.3575, 0.479], ["Ge", "2a", 0, 0.6608, 0.9849], ["S", "2a", 0, 0.3776, 0.8409], ["S", "2a", 0, 0.6519, 0.3273], ["S", "4b", 0.2446, 0.8229, 0.8868]], "relaxed_in": "r²SCAN", "starting_structure": "a calculated one from the Alexandria database"}, "values": {"band_gap_eV": 1.9, "gap_type": "direct", "valence_top_at": "Γ", "conduction_bottom_at": "Γ", "least_direct_gap_eV": 1.9, "band_gap_with_spin_orbit_eV": 1.9}, "measured": ["Measured on Ag2ZnGeS4 (phase not stated): band gap 2.5 eV (powder).", "Measured on Ag2ZnGeS4 (tetragonal, I-42m): band gap 2.5 eV."], "ground_state": {"method": "r²SCAN", "program": "dft", "energy_above_hull_meV_per_atom": 13, "band_gap_eV": 1.2, "magnetic_order": "none"}, "notes_on_the_results": {"notes": ["Spin–orbit coupling doesn't change the gap in r²SCAN on this structure, and so is taken not to change HSE06's.", "The remaining notes are on the crystal's structure and ground state.", "The crystal lies 13 meV per atom above another structure of this formula, one from the Materials Project in space group I-4."]}, "run_times": {"this_property": ["HSE06 single point (16 atoms, 54 k-points): 2.7 min on 16 vCPUs (AMD EPYC).", "r²SCAN+SOC single point with band energies (16 atoms, 36 k-points, with a search for the band edges over many further k-points): 6.7 min on 16 vCPUs (AMD EPYC).", "Together these used 2.5 vCPU-hours.", "Of these, the runs added for a study of the band edges with spin–orbit coupling (methods run: r²SCAN+SOC) used 1.8 vCPU-hours.", "A calculation may also rest on runs that weren't added for it."]}}